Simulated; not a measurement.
{"formula": "MnNiRhZn", "space_group": "F-43m", "property": "relaxed structure and formation energy", "method": {"name": "r²SCAN", "program": "dft", "known_error": "On magnetic metals in our tests, it missed measured formation enthalpies by 0.08 eV per atom and volumes by 2% on average. Its competing phases and elements may have used any of our builds. Put on one zero, their energies agreed within 0.13 meV per atom in nine of ten, but about one magnetic run in fifty ended in another state."}, "notes": ["A learned potential took the relaxation's first steps, and DFT finished it. No distortion of lower symmetry was looked for, except any that an order of spins or orbitals brings, so the crystal may be unstable against one.", "The hull is built from a list of measured and predicted phases of these elements, in the same method. Most of those were relaxed by a learned potential and then loosely by DFT, which in a few left the potential's cell as it was.", "In our tests the cohesive energies of 22 transition metals missed by 0.4 eV per atom on average, and a compound carries its elements' errors in proportion.", "The states at the Fermi level are averaged over about 0.1 eV.", "Our list of phases has no other structure of this formula, so none was compared.", "r²SCAN can give a metal moments that are too large, or that the real one lacks, and can choose the wrong order."], "values": {"formation_energy_eV_per_atom": -0.366, "energy_above_hull_meV_per_atom": 8, "cohesive_energy_eV_per_atom": 4.06, "band_gap_eV": 0.0, "states_at_fermi_level_per_eV_per_atom": 0.35, "unenhanced_sommerfeld_coefficient_mJ_per_K2_per_mol_of_atoms": 0.82, "density_g_per_cm3": 9.14, "volume_Å3_per_atom": 12.81, "magnetic_order": "ferromagnetic", "kind_of_order_is_decided_in_this_method": true, "net_moment_μB_per_formula_unit": 4.5, "dimensions_of_bonding": 3, "is_polar": false, "nearest_neighbours_Å": {"Mn–Ni": 2.55, "Rh–Zn": 2.55}, "neighbours": {"Mn": "4 Ni at 2.55 Å, 4 Rh at 2.55 Å and 6 Zn at 2.95 Å", "Ni": "4 Mn at 2.55 Å, 4 Zn at 2.55 Å and 6 Rh at 2.95 Å", "Rh": "4 Zn at 2.55 Å, 4 Mn at 2.55 Å and 6 Ni at 2.95 Å", "Zn": "4 Rh at 2.55 Å, 4 Ni at 2.55 Å and 6 Mn at 2.95 Å"}, "lowest_mixture_of_other_formulas": [{"formula": "MnNi", "space_group": "Pm-3m", "share_of_atoms": 0.333, "formation_energy_eV_per_atom": -0.292, "structure_is_from": "the Materials Project"}, {"formula": "MnRh2Zn", "space_group": "Fm-3m", "share_of_atoms": 0.333, "formation_energy_eV_per_atom": -0.461, "structure_is_from": "the Materials Project"}, {"formula": "NiRhZn2", "space_group": "Fm-3m", "share_of_atoms": 0.333, "formation_energy_eV_per_atom": -0.37, "structure_is_from": "the Materials Project"}], "energy_above_that_mixture_meV_per_atom": 8}, "structure": {"cell": {"a": 5.896}, "sites": [["Mn", "4a", 0, 0, 0], ["Ni", "4c", 0.25, 0.25, 0.25], ["Rh", "4d", 0.75, 0.75, 0.75], ["Zn", "4b", 0.5, 0.5, 0.5]], "relaxed_in": "r²SCAN", "before_relaxation": {"source": "a calculated one from the Alexandria database", "space_group": "F-43m", "cell": {"a": 5.943}, "sites": [["Mn", "4a", 0, 0, 0], ["Ni", "4c", 0.25, 0.25, 0.25], ["Rh", "4d", 0.75, 0.75, 0.75], ["Zn", "4b", 0.5, 0.5, 0.5]]}}, "notes_on_the_results": {"notes": ["The formation energy is relative to antiferromagnetic δ-Mn (lower in r²SCAN than its usual form), ferromagnetic fcc Ni, fcc Rh and hcp Zn."]}, "run_times": {"relaxation_and_ground_state": ["The learned potential PET-OMat, first guess at the structure, which DFT may not use (4 atoms): 7 s on 4 vCPUs (Intel Xeon).", "r²SCAN single point, 6 runs (spin-polarised): from 7 s (4 atoms, 6×6×6 k-mesh) to 32 s (8 atoms, 864 k-points) on 4 vCPUs (AMD EPYC), summing to 94 s.", "r²SCAN single point, 3 runs (16 atoms, spin-polarised): from 12 s (256 k-points, light settings) to 17 s (432 k-points) on 16 vCPUs (AMD EPYC), summing to 46 s.", "r²SCAN relaxation (4 atoms, 9×9×9 k-mesh, spin-polarised, 4 steps): 11 s on 4 vCPUs (AMD EPYC).", "r²SCAN relaxation, 3 runs (spin-polarised): from 9 s (16 atoms, 196 k-points, 4 steps) to 13 s (4 atoms, 16×16×16 k-mesh, 4 steps) on 16 vCPUs (AMD EPYC), summing to 33 s.", "r²SCAN single point with band energies (4 atoms, 16×16×16 k-mesh, bands at 145 k-points, spin-polarised): 23 s on 4 vCPUs (AMD EPYC).", "Together these used 30 vCPU-minutes."]}}